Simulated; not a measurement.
{"formula": "Co2AlSi2", "space_group": "P-3m1", "property": "Raman spectrum", "method": {"name": "harmonic modes at Γ, from force constants by perturbation theory in r²SCAN", "program": "The DFT code, with our own scripts for the modes and their symmetries", "known_error": "In our tests on 8 metals, half of 23 measured Raman lines were met within 2.1%, but three were 13 to 15% off."}, "notes": ["The lines' areas aren't calculated.", "The k-points can move a metal's low modes far: in our tests a denser mesh raised one by half in one metal, and made a large imaginary one real in another.", "The remaining notes are on the crystal's structure and ground state.", "A real form can lie above another if it is made at high pressure or temperature. DFT can also misrank two forms, as r²SCAN puts rutile above anatase, and hcp Co above bcc.", "r²SCAN puts the magnetic metals Cr, Fe and Co too low in energy beside many of their compounds, so one that has been made can seem unstable, most of all where that element is among its competing phases."], "caution": "Some of these results are doubtful; see the notes after them.", "structure": {"cell": {"a": 3.894, "c": 4.583}, "sites": [["Co", "2d", "1/3", "2/3", 0.1618], ["Al", "1a", 0, 0, 0], ["Si", "2d", "1/3", "2/3", 0.6519]], "relaxed_in": "r²SCAN", "starting_structure": "a calculated one from the Materials Project"}, "values": {"lines_allowed_by_symmetry": 4, "strongest_line_cm-1": null, "strongest_line_percent_of_area": null, "strongest_line_efficiency_1e-9_per_cm_per_sr": null, "total_efficiency_1e-9_per_cm_per_sr": null, "lines": [{"frequency_cm-1": 222, "symmetry": "Eg", "kinetic_energy_and_motion": "Co 74%, Si 26%"}, {"frequency_cm-1": 288, "symmetry": "A1g", "kinetic_energy_and_motion": "Co 85%"}, {"frequency_cm-1": 300, "symmetry": "Eg", "kinetic_energy_and_motion": "Si 74%, Co 26%; stretches Co–Si"}, {"frequency_cm-1": 441, "symmetry": "A1g", "kinetic_energy_and_motion": "Si 85%; stretches Co–Si"}], "optical_modes_by_where_symmetry_allows_them": {"Raman": "2A1g + 2Eg", "infrared": "2A2u + 2Eu"}}, "ground_state": {"method": "r²SCAN", "program": "dft", "energy_above_hull_meV_per_atom": 31, "magnetic_order": "none"}, "notes_on_the_results": {"notes": ["In r²SCAN the crystal has no gap, so any laser would be in resonance.", "A separate calculation of its harmonic spectrum, by frozen waves, found no imaginary mode at its own wavevectors.", "The remaining notes are on the crystal's structure and ground state.", "The crystal lies 31 meV per atom above another structure of this formula, one from our own calculations in space group P3m1."]}, "run_times": {"this_property": ["r²SCAN DFPT Γ-point phonons with their ground state (5 atoms, 1,859 k-points): 2.2 min on 16 vCPUs (AMD EPYC)."]}}